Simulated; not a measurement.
{"formula": "FeSb2O4", "space_group": "P4_2/mbc", "property": "relaxed structure and ground state", "method": {"name": "B3LYP", "program": "dft", "in_general": "The crystal is relaxed with density functional theory in a plane-wave PAW code, using B3LYP, a hybrid functional that was fitted to molecules, with a fifth of exact exchange, with spin. DFT starts from a learned potential's guess (PET-MAD or PET-OMat) where that lies near the starting structure, and from the starting structure too where the guess goes far. A few collinear magnetic orders are tried wherever a moment survives, and the relaxation keeps the starting symmetry unless such an order lowers it. All this is at 0 K, for perfectly ordered crystals, without zero-point energy, spin–orbit coupling, a Hubbard U or long-range dispersion forces. Here r²SCAN relaxes each crystal first and searches its magnetic orders. B3LYP then relaxes it again on a coarser k-mesh, and its energy is corrected to the usual mesh by the change that r²SCAN shows between the two. In HSE06, where we tested it, that leaves an error of about 2 meV per atom in an insulator, and up to 20 in a metal. Where both functionals give a crystal no moments and a gap of over 0.15 eV, and r²SCAN shows that the coarser mesh displaces its structure, that is corrected in the same way."}, "values": {"volume_Å3_per_atom": 16.88, "density_g_per_cm3": 5.11, "band_gap_eV": 2.51, "least_direct_gap_eV": 2.51, "magnetic_order": "antiferromagnetic", "net_spin_moment_μB_per_formula_unit": 0.0, "largest_atomic_spin_moment_μB": 3.45}, "structure": {"cell": {"a": 8.862, "c": 6.019}, "sites": [["Fe", "4d", 0, 0.5, 0.25], ["Sb", "8h", 0.1672, 0.18, 0], ["O", "8g", 0.1826, 0.6826, 0.25], ["O", "8h", 0.1317, 0.3965, 0]], "relaxed_in": "B3LYP", "starting_structure": "a measured one from the Crystallography Open Database", "before_relaxation": {"space_group": "P4_2/mbc", "cell": {"a": 8.59, "c": 5.913}, "sites": [["Fe", "4d", 0, 0.5, 0.25], ["Sb", "8h", 0.1659, 0.1764, 0], ["O", "8g", 0.1794, 0.6794, 0.25], ["O", "8h", 0.1412, 0.3982, 0]]}}, "measured": ["Measured at an unlisted temperature: a = 8.590 Å and c = 5.913 Å (Tschermaks Mineralogische und Petrographische Mitteilungen 22, 236, 1975; COD 9009583). The relaxed volume is 8.3% larger. In the measured cell, the relaxed fractional coordinates put every atom within 0.09 Å of its measured place."], "notes_on_the_results": {"notes": ["Relaxed FeSb₂O₄: space group P4_2/mbc, 28 atoms in the primitive cell, 16.88 Å³ per atom, 5.11 g/cm³", "Neighbours: Fe has 6 O (4 at 2.11 and 2 at 2.29 Å) [FeO₆ octahedron, angles 85 to 95°]. Sb has 3 O (1 at 1.94 and 2 at 2.01 Å) [SbO₃ trigonal pyramid]. O1 has 2 Sb at 2.01 Å (125° apart) and 1 Fe at 2.29 Å. O2 has 1 Sb at 1.94 Å and 2 Fe at 2.11 Å. The shortest Fe–Fe distance is 3.01 Å, Fe–Sb 3.54 Å and Sb–Sb 3.57 Å.", "Elemental Sb couldn't be calculated in B3LYP, so there is no formation energy.", "Magnetism: antiferromagnetic, with no net moment. Spins are opposed in all of the Fe–Fe pairs at 3.01 Å. The spins form alternating (001) layers, 3.0 Å apart. The moments within atomic spheres, whose radii are about 0.4 of each atom's shortest bond and so grow with it, are Fe ±3.45 μB. r²SCAN searched the magnetic orders from 11 collinear starts, and its best with opposed spins was then relaxed in B3LYP, as were parallel spins. In B3LYP it lies 15.3 meV per Fe below them. In r²SCAN itself, the best order with opposed spins lies 21 meV per Fe below parallel spins. The parallel state has little or no gap there.", "r²SCAN had relaxed the crystal to 15.75 Å³ per atom.", "Band gap (B3LYP): 2.51 eV, direct, at Γ. On this structure r²SCAN's gap is 0.51 eV, and direct."]}, "run_times": {"this_calculation": ["The learned potential PET-OMat, first guess at the structure, which DFT may not use (28 atoms): 13 s on 4 vCPUs (AMD EPYC).", "r²SCAN single point, 4 runs (28 atoms): from 11 s (54 k-points, light settings) to 35 s (24 k-points, spin-polarised) on 4 vCPUs (AMD EPYC), summing to 95 s.", "r²SCAN single point, 8 runs (spin-polarised): from 14 s (28 atoms, 54 k-points, light settings) to 1.9 min (28 atoms, 192 k-points) on 16 vCPUs, summing to 5.4 min.", "r²SCAN relaxation, 2 runs (28 atoms, 90 k-points, spin-polarised, 9 steps): 2.6 to 25 min each on 16 vCPUs (AMD EPYC).", "r²SCAN relaxation (28 atoms, 192 k-points, spin-polarised, 8 steps): 15 min on 32 vCPUs (AMD EPYC).", "r²SCAN single point, 11 runs (spin-polarised): from 24 s (28 atoms, 54 k-points, light settings) to 31 min (28 atoms, 192 k-points) on 16 vCPUs, summing to 69 min.", "r²SCAN single point (28 atoms, 48 k-points, spin-polarised, light settings): 40 s on 4 vCPUs (AMD EPYC).", "r²SCAN relaxation, with its SCF unconverged (28 atoms, 192 k-points, spin-polarised): 4.0 min on 16 vCPUs (AMD EPYC).", "r²SCAN relaxation, 3 runs (spin-polarised): from 92 s (28 atoms, 90 k-points, 8 steps) to 3.7 min (56 atoms, 54 k-points, 13 steps) on 16 vCPUs, summing to 7.2 min.", "B3LYP single point, 2 runs (28 atoms, 36 k-points, spin-polarised): 2.1 to 2.5 min each on 32 vCPUs (AMD EPYC).", "B3LYP single point (28 atoms, 16 k-points, spin-polarised): 64 s on 16 vCPUs (Intel Xeon).", "PBEsol+U single point, 4 runs (28 atoms, 8 k-points, spin-polarised): 11 to 24 s each on 4 vCPUs (AMD EPYC), summing to 69 s.", "PBEsol+U search for the lowest filling of the orbitals, 2 runs (28 atoms, 8 k-points, spin-polarised, light settings): 47 to 83 s each on 4 vCPUs (AMD EPYC).", "B3LYP single point, 2 runs (28 atoms, 36 k-points, spin-polarised): 4.3 to 5.6 min each on 32 vCPUs.", "B3LYP relaxation, 2 runs (28 atoms, 36 k-points, spin-polarised, 7 steps): 2.5 to 3.2 min each on 32 vCPUs (AMD EPYC).", "r²SCAN single point with band energies, 2 runs (28 atoms, 90 k-points, spin-polarised): 58 s (bands at 15 k-points) and 85 s (bands at 55 k-points) on 16 vCPUs (Intel Xeon).", "Together these used 50 vCPU-hours."]}}